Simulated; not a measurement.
{"step": "HCO* → CO* + H*", "face": "MnP-type RhSi(011)", "about": "Part of a network of reactions for the thermal atomic layer deposition of RhSi on itself. The slab was cut from the crystal at rev-vdW-DF2's lattice (a = 5.570, b = 3.107, c = 6.393 Å), and is 7.0 Å thick, with its lowest 50% of atoms held and Si outermost. In rev-vdW-DF2 it had the lowest surface energy of 38 endings of 9 low-index faces that aren't polar, each in its smallest cell, at chemical potentials midway between those of the film's equilibria with its two neighbouring solids. In rev-vdW-DF2's tests of this slab with Cl, CO and an adatom, a finer k-mesh than the energies' moved an energy of adsorption by up to 0.02 eV (1.2%), and more held layers by 0.05 eV (3.8%), where the percentages are of those energies' mean size. The film is taken to be this form of the crystal, though it may grow in another, or be amorphous.", "method": "Plane-wave PAW DFT in our DFT code. rev-vdW-DF2 made the structures and vibrations, from starts that learned potentials proposed, and r²SCAN+rVV10, optB88-vdW and RPBE are single points on those structures. optB88-vdW is close kin to rev-vdW-DF2, so their agreement shows little, and RPBE has no dispersion, so it binds large fragments too weakly. A star marks what is adsorbed. Each fragment is alone in its cell on a clean face, where a film that grows is crowded and rough. Energies are electronic, with no zero-point energy unless they say so. The slab is Rh48Si48, with its lowest 48 atoms held, in a cell of 1.58 nm² by 22.5 Å, with a dipole correction. Its k-mesh is 2×2 shifted for structures and 2×2 shifted for energies, which are extrapolated from a Gaussian smearing of 0.2 eV. Each energy had a search for lower electronic states. rev-vdW-DF2's also tested for a magnet, and the other methods have spin only where it found one. Wavenumbers are with the slab held still, so by the reduced mass the stretch of a bond to one of its atoms is too low, by up to about half where that atom is much the lighter. Reactants and products are each at their lowest found, and apart, from runs that aren't among those timed here. Atoms count as bonded within 1.22 times the sum of their covalent radii plus 0.1 Å, and hollows of different stacking aren't told apart.", "search": "The learned potential PET-MAD began 18 scans and 40 guesses with the bonds half made, and refined the lowest, which it also tried at 24 other places. Another learned potential climbed from 32 copies of the lowest tops. DFT tried 4 of the lowest paths, and a lower one may exist. Moves between sites and conformers are taken to be faster than the step. One calculator jumped between all these structures, which is the likely cause of any warning on its trajectory's energy.", "known_errors": ["Against 15 barriers of small molecules on Ru, Rh, Ir and NiAl, derived from measurements (three are those of functionals that match molecular beams, one of them RPBE), the mean absolute error was 0.41 eV (46% of the mean size) in rev-vdW-DF2, 0.50 (55%) in r²SCAN+rVV10, 0.35 (39%) in optB88-vdW and 0.16 (18%) in RPBE. On average rev-vdW-DF2 put the 7 from the gas 0.56 eV (77%) too low, the 5 splittings on the surface 0.29 eV (31%) too low and the 3 recombinations 0.28 eV (22%) too high. In rev-vdW-DF2, 29 differences between them of over 0.2 eV (0.87 on average) were 58% off, and 86% had the right sign. So rev-vdW-DF2 missed our pass mark (0.2 eV and 25%, with differences under 50% off and 85% right in sign). RPBE met it. Trends between faces are barely tested. No measured case had a halogen, a precursor or a large ligand, or was on Mo or a silicide.", "A random 162 steps were searched again on PET-MAD alone, about three times as hard and from another seed. In rev-vdW-DF2 its top was over 0.1 eV lower (about 14% of a typical barrier) in 24, and that much higher in 11. Only 10 of the lower ones were converged saddles that lead to the products, and those were at most 0.5 eV lower.", "As a test of the program alone, VASP made r²SCAN+rVV10 single points on the same structures for 1099 steps of smaller fragments without spin. Its barriers differed from our DFT code's by a mean 0.004 eV (0.6% of their mean size), and by at most 0.03."], "outcome": "The top is a saddle that was converged on DFT's forces, with a negative curvature along its mode. DFT relaxations from its two sides gave the structures before and after it. Those could stop at 0.05 eV/Å, so either may be a shelf and no true minimum.", "top_above_the_reactants_eV": {"rev-vdW-DF2": 0.78, "r²SCAN+rVV10": 0.89, "optB88-vdW": 0.79, "RPBE": 0.69, "range": "0.20 eV, 25% of their mean size (0.11 eV without RPBE)"}, "reaction_energy_eV": {"rev-vdW-DF2": -0.22, "r²SCAN+rVV10": -0.19, "optB88-vdW": -0.27, "RPBE": -0.33, "range": "0.14 eV, 55% of their mean size (0.08 eV without RPBE)", "signs": "agree"}, "rates": {"about": "By transition-state theory, at kT/h over the highest in free energy of the top and the two sides, with no tunnelling, diffusion or count of equivalent paths. Where two fragments meet, a constant is per site, and is to be multiplied by both coverages. The adsorbate's atoms vibrate harmonically on a rigid slab, with imaginary modes and those under 50 cm⁻¹ raised to that, which understates the entropy of what is loosely bound.", "°C": [200, 300, 400], "forward": {"rev-vdW-DF2_zero_point_change_to_the_top_eV": -0.15, "rev-vdW-DF2_prefactor_over_the_top_at_300_°C_per_s": "3.1e+13", "log10_rate_constant_per_s": {"rev-vdW-DF2": [6.7, 7.9, 8.8], "r²SCAN+rVV10": [5.5, 7.0, 8.0], "optB88-vdW": [6.6, 7.9, 8.8], "RPBE": [7.7, 8.8, 9.5], "range": [2.2, 1.8, 1.5], "range_without_RPBE": [1.2, 0.9, 0.8]}}, "backward": {"rev-vdW-DF2_zero_point_change_to_the_top_eV": -0.05, "rev-vdW-DF2_prefactor_over_the_top_at_300_°C_per_s": "6.1e+12", "log10_rate_constant_per_s": {"rev-vdW-DF2": [2.6, 4.4, 5.7], "r²SCAN+rVV10": [1.7, 3.7, 5.1], "optB88-vdW": [2.0, 3.9, 5.2], "RPBE": [2.4, 4.2, 5.5], "range": [0.9, 0.7, 0.6], "range_without_RPBE": [0.9, 0.7, 0.6]}}}, "in_rev-vdW-DF2": {"apart": {"HCO*": "C to 1 Rh and 1 Si; O to 1 Si", "CO*": "C to 2 Rh", "H*": "H to 1 Si"}, "along_the_path": {"before": {"eV_against_the_top_on_the_structures_mesh": -0.17, "parting_C1–H2_Å": 1.12, "bonded": "C to 1 Rh"}, "top": {"eV_against_the_top_on_the_structures_mesh": 0.0, "parting_C1–H2_Å": 1.44, "bonded": "C to 2 Rh; H to 1 Rh"}, "after": {"eV_against_the_top_on_the_structures_mesh": -0.46, "parting_C1–H2_Å": 2.55, "bonded": "C to 2 Rh; H to 1 Rh and 1 Si"}}, "at_the_top": {"bonds_to_the_slab_Å": {"C1–Rh(s)": [2.06, 2.13], "H2–Rh(s)": [1.71]}, "own_bonds_Å": {"C1–O3": 1.19}, "bader_charge_e": -0.25, "bader_charges_e": {"C1": 0.83, "H2": -0.01, "O3": -1.07}, "work_function_eV": {"clean": 4.84, "with_it": 4.97}, "d_band_centre_of_the_bonded_atoms_when_clean_eV": -2.06, "largest_move_of_a_slab_atom_Å": 0.31, "wavenumbers_cm-1": "504i 79 174 312 350 530 720 1629 1774", "structure_Å": "C1 0.00 0.00 1.20; H2 -1.39 -0.34 1.25; O3 0.39 0.30 2.28; Rh(s) 1.02 -0.51 -0.51; Rh(s) -1.49 0.51 -0.24"}}, "run_times": ["a search for a fragment's poses with the learned potential PET-MAD (99 atoms): 270 s on 16 vCPUs (AMD EPYC).", "a search for a step's saddles with the learned potential PET-MAD (99 atoms): 1,376 s on 16 vCPUs (Intel Xeon).", "rev-vdW-DF2 search for a saddle and its ends in our DFT code, with the learned potential PET-MAD choosing the steps, 2 runs (99 atoms): 417 to 1,087 s each on 16 vCPUs (AMD EPYC).", "rev-vdW-DF2 relaxation of a slab in our DFT code (96 atoms): 34 s on 16 vCPUs (AMD EPYC).", "rev-vdW-DF2 single point on a slab in our DFT code, with a search for lower electronic states, 3 runs (96 to 99 atoms): 20 to 224 s each on 16 vCPUs (AMD EPYC).", "r²SCAN+rVV10 single point on a slab in our DFT code, with a search for lower electronic states, 2 runs (96 to 99 atoms): 98 to 172 s each on 16 vCPUs (AMD EPYC).", "optB88-vdW single point on a slab in our DFT code, with a search for lower electronic states, 2 runs (96 to 99 atoms): 34 to 36 s each on 16 vCPUs (AMD EPYC).", "RPBE single point on a slab in our DFT code, with a search for lower electronic states, 2 runs (96 to 99 atoms): 19 to 40 s each on 16 vCPUs (AMD EPYC).", "searches for saddles and their ends with a learned potential, and not DFT (99 atoms): 22 s on one shared H100.", "rev-vdW-DF2 force constants of an adsorbate by finite differences in our DFT code (99 atoms): 479 s on 16 vCPUs (AMD EPYC)."]}